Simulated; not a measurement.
{"series": "XPS lines: La in place of the oxide's cation at the interface, for orthorhombic Hf₀.₅Zr₀.₅O₂ between electrodes, by the electrode", "what_changes": "the electrode. The atom with the hole differs too, as each member says", "about": "These values are gathered from the members' own records, and the series may have further members that aren't given here. A pair of members is compared in the methods that have both. The methods disagree on it if two put it in opposite orders, each by more than any stated margin, and it's otherwise too close to tell if one is within that margin. Signs are counted likewise. A percentage is null where the mean size is within the margin. Agreement between methods doesn't show that they're right.", "quantities": [{"quantity": "the change that the defect makes in an atom's O 1s binding energy, in eV", "methods_and_checks": ["XPS binding energies by ΔSCF in VASP 6.6.1, with plane waves to 420 eV and PAW potentials, in the meta-GGA r²SCAN, the meta-GGA LAK and the GGA PBEsol, each self-consistent. A binding energy is the total energy with one core electron taken from one atom, less the ground state's, with the atoms held. The valence electrons relax about the hole. The hole is spherical and has no spin, and the other core electrons are frozen, so there are no multiplets, spin–orbit splittings, satellites or widths. The structures were relaxed beforehand in our DFT code's r²SCAN. The runs have the one k-point (¼, ¼, 0), 0.2 eV of Gaussian smearing and no spin. The electron goes to the Fermi level, so the cell stays neutral. The hole's periodic images are removed by this study's own model of a Gaussian charge between grounded plates, with the oxide's calculated optical permittivity. The metal's electrons screen the hole, partly on its own atom, whose gain is counted in the bands within about 1 eV of the Fermi level. Holes are made only in the metal and within about 5.5 Å of it, since in so small a cell a further one and its images can pull the oxide's conduction band down to the Fermi level. The defect has the lowest form that a search found near its site, from starts that were built by rule or proposed by learned potentials. It's named as it was built, and its bonds show what it became. Only a few of the added and near atoms have a hole. Most near ones were picked for a bond to an added atom or for the largest change of their potential in our DFT code, so they aren't typical. The Fermi level sets its charge. Its own images are removed by that model too, with the static permittivity and a charge that is fitted to the far atoms' levels. Each binding energy is calculated as a difference from the same line in a gas, and put on an absolute scale by the measured O 1s at 539.9 eV in H₂O (as given in Huang, J. Chem. Theory Comput., 20, 7990, 2024). A shift uses no measured value. Against measurements, this study's HSE06 values (r²SCAN's at metals) were off on average by 0.32 eV (28.4%) in 55 shifts of atoms at interfaces or defects (with the right sign in 50 of the 51 of 0.3 eV or more), 0.33 eV (12.1%) in 16 shifts between layers (with the right sign in 16 of the 16 of 0.3 eV or more) and 0.42 eV (42% of a typical shift of 1 eV) in 38 lines counted from another element's or from a metal's Fermi level. Our marks are 25% with nine right signs in ten for each of the first two groups, and 0.5 eV for the third. By those, the first misses. Without GeO₂'s values, whose miss led us to change Ge's PAW file, the first group was 0.29 eV (26.6%) off, and the first misses. 49 more measured values have no calculated one. A measured peak's assignment to a bonding is itself often inferred, and some were measured on another shell, as Ga's and Ge's 3d. Of the shifts in the first two groups, O's 12 were 0.50 eV (32.1%) off. As a test of the frozen core, HSE06's shifts between gas molecules were set against all-electron ΔSCF in PySCF: O 1s was, on average over 15 shifts, 0.02 eV (1%) off. Each value is one atom's, in one small model, and atoms of one bonding differ by a few tenths of an eV in a glass. The core is frozen but for the hole."], "members": [{"member": "TiN(111) with 5.6 more O per nm²: La in place of Zr (built at Zr342), 2.9 Å into the orthorhombic Hf₀.₅Zr₀.₅O₂ from the electrode's outer plane at interface 2: O316, bonded to the added La, with bonds to two Hf, one La and one Zr", "r²SCAN": -0.36, "LAK": -0.36, "PBEsol": -0.33}, {"member": "TiN(111) with 5.6 more O per nm²: La in place of Zr (built at Zr342), 2.9 Å into the orthorhombic Hf₀.₅Zr₀.₅O₂ from the electrode's outer plane at interface 2: O330, bonded to the added La, with bonds to two Hf, one La and one Zr", "r²SCAN": -0.32, "LAK": -0.32, "PBEsol": -0.29}, {"member": "W(001) with 6.0 more O per nm²: La in place of Zr (built at Zr93), 2.7 Å into the orthorhombic Hf₀.₅Zr₀.₅O₂ from the electrode's outer plane at interface 1: O81, bonded to the added La, with bonds to two W, one La and one Zr", "note": "With the defect, 6 bonds beyond the defect's own atoms have formed or broken, so the changes include a rearrangement of the stack.", "r²SCAN": 0.45, "LAK": 0.44, "PBEsol": 0.46}, {"member": "W(001) with 6.0 more O per nm²: La in place of Zr (built at Zr93), 2.7 Å into the orthorhombic Hf₀.₅Zr₀.₅O₂ from the electrode's outer plane at interface 1: O88, bonded to the added La, with bonds to two W, one La and one Zr", "note": "With the defect, 6 bonds beyond the defect's own atoms have formed or broken, so the changes include a rearrangement of the stack.", "r²SCAN": -0.45, "LAK": -0.43, "PBEsol": -0.44}, {"member": "W(001): La in place of Hf (built at Hf92), 2.4 Å into the orthorhombic Hf₀.₅Zr₀.₅O₂ from the electrode's outer plane at interface 1: O114, bonded to the added La, with bonds to two Zr, one Hf and one La", "r²SCAN": -0.23, "LAK": -0.22}, {"member": "W(001): La in place of Hf (built at Hf92), 2.4 Å into the orthorhombic Hf₀.₅Zr₀.₅O₂ from the electrode's outer plane at interface 1: O99, bonded to the added La, with bonds to two Zr, one Hf and one La", "r²SCAN": -0.21, "LAK": -0.21, "PBEsol": -0.22}], "agreement": {"margin": 0.1, "all methods": {"on_each_member's_sign": {"agree": 6, "disagree": 0}, "on_each_pair's_order": {"agree": 10, "disagree": 0, "too_close_to_tell": 5}}, "LAK against r²SCAN": {"on_each_member's_sign": {"agree": 6, "disagree": 0}, "on_each_pair's_order": {"agree": 11, "disagree": 0, "too_close_to_tell": 4}, "mean_difference": 0.00333, "mean_absolute_difference_as_percent_of_the_mean_size": 2.0, "mean_absolute_difference_in_changes_between_members_as_percent_of_their_mean_size": 3.6}, "PBEsol against r²SCAN": {"on_each_member's_sign": {"agree": 5, "disagree": 0}, "on_each_pair's_order": {"agree": 7, "disagree": 0, "too_close_to_tell": 3}, "mean_difference": 0.014, "mean_absolute_difference_as_percent_of_the_mean_size": 5.0, "mean_absolute_difference_in_changes_between_members_as_percent_of_their_mean_size": 5.1}}}]}